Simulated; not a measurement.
{"formula": "Ga2TeS4", "space_group": "I4/m", "property": "dielectric response", "method": {"name": "r²SCAN perturbation theory for the field, and r²SCAN+rVV10 finite displacements for the vibrations, at 0 K", "program": "dft", "known_error": "In our tests against measurements, in r²SCAN, electronic permittivities of main-group and closed-shell compounds were typically 4% too high (65 crystals), and static ones under 20 were 4% off (85, mostly measured at room temperature)."}, "notes": ["The indices and the reflectance, at normal incidence, hold well below the gap and above the vibrations, and the polarisability is by Clausius and Mossotti's relation. A single permittivity is a mean over directions, and the single index and the reflectance follow from the mean electronic permittivity. The principal indices are listed lowest first, and the birefringence is their spread.", "Tensors have x along a and y in the plane of a and b, and a Born tensor is that of the atom at its site's listed position, with a row for each direction of the field.", "The listed frequencies are harmonic, at Γ and transverse, with each degenerate set given once. Stability away from Γ wasn't calculated.", "The values leave out spin–orbit coupling.", "The remaining notes are on the crystal's structure and ground state.", "The gap in r²SCAN+rVV10 is typically 20 to 30% too narrow, by our tests."], "structure": {"cell": {"a": 7.246, "c": 6.138}, "sites": [["Ga", "4d", 0, 0.5, 0.25], ["Te", "2a", 0, 0, 0], ["S", "8h", 0.1662, 0.333, 0]], "relaxed_in": "r²SCAN+rVV10", "starting_structure": "a calculated one from the Alexandria database"}, "values": {"static_permittivity": 16.6, "electronic_permittivity": 7.27, "ionic_permittivity": 9.37, "refractive_index": 2.7, "principal_refractive_indices": [2.403, 2.832, 2.832], "birefringence": 0.429, "reflectance_below_the_gap": 0.211, "electronic_polarisability_Å3_per_formula_unit": 26.0, "static_permittivity_tensor": [[20.9, 0, 0], [0, 20.9, 0], [0, 0, 8.23]], "electronic_permittivity_tensor": [[8.02, 0, 0], [0, 8.02, 0], [0, 0, 5.77]], "born_charges_e": [{"site": "Ga", "mean": 2.71, "tensor": [[2.35, 1.12, 0], [-1.12, 2.35, 0], [0, 0, 3.45]]}, {"site": "Te", "mean": 3.13, "tensor": [[4.81, -0.97, 0], [0.97, 4.81, 0], [0, 0, -0.25]]}, {"site": "S", "mean": -2.14, "tensor": [[-1.1, -0.16, 0], [0.47, -3.65, 0], [0, 0, -1.66]]}], "infrared_active_frequencies_cm-1": [107, 120, 176, 317, 322], "permittivity_that_each_adds": [3.59, 0.14, 3.99, 0.68, 0.98], "other_optical_frequencies_cm-1": [103, 192, 212, 242, 297, 307, 353, 407], "highest_polar_longitudinal_frequency_cm-1": 368}, "ground_state": {"method": "r²SCAN+rVV10", "program": "dft", "energy_above_hull_meV_per_atom": 8, "magnetic_order": "none"}, "notes_on_the_results": {"notes": ["Of the 9.37 that the ions add to the mean permittivity, 3.99 comes from the vibration at 176 cm⁻¹ (kinetic energy 87% S), 3.59 from that at 107 cm⁻¹ (63% Te, 24% Ga and 13% S) and 0.98 from that at 322 cm⁻¹ (67% S and 31% Ga). The polar vibrations' mean frequency, weighted by what each adds and taken over inverse squares, is 141 cm⁻¹.", "The lowest optical vibration's kinetic energy is 81% Ga and 19% S, and the highest one's 75% S and 25% Ga.", "The structure's symmetry forbids piezoelectricity."]}, "run_times": {"this_property": ["r²SCAN+rVV10 finite-difference Γ-point phonons with their ground state (7 atoms, 96 k-points): 32 s on 16 vCPUs (Intel Xeon).", "r²SCAN DFPT permittivity and Born charges with their ground state (7 atoms, 96 k-points, further k-points of its own for the field's response): 12 s on 16 vCPUs (AMD EPYC).", "Together these used 12 vCPU-minutes."]}}